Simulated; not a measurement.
{"formula": "K5Tl3O", "space_group": "Cmcm", "property": "spin–orbit splittings at the band edges", "method": {"name": "r²SCAN with spin–orbit coupling", "program": "dft", "known_error": "In our tests on 11 semiconductors with no atom heavier than tellurium, r²SCAN's split-off energies were typically 5% under the measured ones (in Carrier and Wei, arXiv:cond-mat/0403409), while its gaps are usually too narrow, and its spin splittings have had only one test against measurement (Sakano et al., arXiv:1205.3005)."}, "notes": ["The bands, and so the gap, were made self-consistent with spin–orbit coupling, with no atom moved.", "The crystal has an inversion, which with time reversal keeps every level twofold, so no band's spins are split.", "Coordinates of k are in the reciprocal axes of the conventional cell.", "The remaining notes are on the crystal's structure and ground state.", "The ground state's band edges weren't searched for again with spin–orbit coupling, so its gap with that may be too wide. The ground state's two gaps alone don't show whether spin–orbit coupling has inverted the bands."], "caution": "Some of these results are doubtful; see the notes after them.", "values": {"r²SCAN_gap_without_the_coupling_eV": 0.2, "r²SCAN_gap_with_the_coupling_eV": 0.29, "valence_top_at": "near k = (0.08, 0, 0.5)", "conduction_bottom_at": "near k = (0.42, 1, 0)", "valence_spin_splitting_meV": 0, "valence_spin_splitting_coefficient_α_eV_Å": 0, "conduction_spin_splitting_meV": 0, "conduction_spin_splitting_coefficient_α_eV_Å": 0}, "structure": {"cell": {"a": 8.339, "b": 32.908, "c": 8.823}, "sites": [["K", "8f", 0, 0.0499, 0.0344], ["K", "8f", 0, 0.1803, 0.0337], ["K", "8g", 0.2004, 0.4933, 0.25], ["K", "8g", 0.2222, 0.7669, 0.25], ["K", "8g", 0.2542, 0.8714, 0.25], ["Tl", "8f", 0, 0.3157, 0.5579], ["Tl", "8f", 0, 0.4231, 0.539], ["Tl", "8g", 0.2131, 0.6258, 0.25], ["O", "4c", 0, 0.8241, 0.25], ["O", "4c", 0, 0.9895, 0.25]], "relaxed_in": "r²SCAN", "starting_structure": "a measured one from the Crystallography Open Database"}, "ground_state": {"method": "r²SCAN", "program": "dft", "energy_above_hull_meV_per_atom": 0, "magnetic_order": "none"}, "notes_on_the_results": {"notes": ["In so narrow a gap the coupling may have inverted the bands, which this calculation doesn't check.", "Without the coupling, neither edge is a threefold level that lies clear of the other bands, so no split-off energy is given.", "The remaining notes are on the crystal's structure and ground state.", "In r²SCAN, a gap as narrow as this crystal's is often half the real one, or less."]}, "run_times": {"this_property": ["r²SCAN+SOC single point with band energies (36 atoms, 15 k-points, with a search for the band edges over many further k-points): 63 s on 16 vCPUs (AMD EPYC)."]}}